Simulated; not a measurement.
{"series": "A free film of Hf0.5Zr0.5O2 with faces that come from the fluorite cube's {110}, 8 layers of cations thick, at its crystal's own lattice, with 1 × (H2O taken up) on each face of the cell", "what_changes": "the phase and its face", "about": "These values are gathered from the members' own records, and the series may have further members that aren't given here. A pair of members is compared in the methods that have both. The methods disagree on it if two put it in opposite orders, each by more than any stated margin, and it's otherwise too close to tell if one is within that margin. Signs are counted likewise. A percentage is null where the mean size is within the margin. Agreement between methods doesn't show that they're right.", "quantities": [{"quantity": "the mean surface energy of its two faces, against free H2O at 0 K, in J/m²", "methods_and_checks": ["Single points, in VASP unless another code is named, on r²SCAN+rVV10 structures that the learned potential PET-MAD searched, at 0 K with static nuclei. One-shot HSE06 is HSE06's energy and levels on r²SCAN+rVV10's orbitals, without self-consistency. r²SCAN+rVV10's adsorption energies of water, with no vibrations, against 10 heats measured on oxides' powders: 39% off on average (our mark is 25%), and 10 are too large in size; the changes between them are 59% off (mark 50%), and 26 of 33 go the right way. This missed our marks. r²SCAN+rVV10's adsorption energies of water and ammonia, with no vibrations, against 6 from thermal desorption off single faces of TiO2 and MgO: 24% off on average (our mark is 25%), and 5 are too large in size; the changes between them are 40% off (mark 50%), and 6 of 6 go the right way. This met our marks. r²SCAN+rVV10's surface energies with water, against 7 measured on powders: 62% off on average (our mark is 25%), and 0 are too large in size; the changes between them are 92% off (mark 50%), and 13 of 17 go the right way. This missed our marks. A search with twice the effort, from another seed, found a lower form, by over 0.02 J/m², in 3 of 34 films with an ending or moved ions that keep their phase. The largest gain was 0.09 J/m², or 8% of their mean surface energy. The records give the forms so found, but a film with no such start may have missed as much."], "members": [{"member": "monoclinic (P2₁/c), (-101)", "note": "The bare film that its change counts from lies on another cut of the crystal, so that change includes rearranging the film from one cut to the other.", "r²SCAN+rVV10": 0.899, "r²SCAN": 0.697, "PBEsol": 0.66, "LDA": 0.768, "one-shot HSE06": 0.604}, {"member": "monoclinic (P2₁/c), (011)", "r²SCAN+rVV10": 0.895, "r²SCAN": 0.715, "PBEsol": 0.674, "LDA": 0.748, "one-shot HSE06": 0.632}, {"member": "monoclinic (P2₁/c), (110)", "r²SCAN+rVV10": 0.954, "r²SCAN": 0.782, "PBEsol": 0.689, "LDA": 0.724, "one-shot HSE06": 0.71}, {"member": "polar orthorhombic (Pca2₁), (011)", "note": "A film that we count as having left this phase is 0.10 J/m² lower in r²SCAN+rVV10. Its faces have over 11 μC/cm² of uncancelled charge. Any faces with which it leaves its phase are passed over, so its faces needn't be those that it has at other thicknesses. The bare film that its change counts from is only metastable, 0.35 J/m² over one that has left the phase, in r²SCAN+rVV10."}, {"member": "polar orthorhombic (Pca2₁), (101)", "note": "A film that we count as having left this phase is 0.08 J/m² lower in r²SCAN+rVV10. Its faces have over 11 μC/cm² of uncancelled charge. The bare film that its change counts from is only metastable, 0.21 J/m² over one that has left the phase, in r²SCAN+rVV10."}, {"member": "polar orthorhombic (Pca2₁), (110)", "r²SCAN+rVV10": 0.984, "r²SCAN": 0.791, "PBEsol": 0.73, "LDA": 0.796, "one-shot HSE06": 0.703}, {"member": "tetragonal (P4₂/nmc), (100)", "note": "A film that we count as having left this phase is 0.05 J/m² lower in r²SCAN+rVV10. The bare film that its change counts from is only metastable, 0.30 J/m² over one that has left the phase, in r²SCAN+rVV10.", "r²SCAN+rVV10": 0.903, "r²SCAN": 0.708, "PBEsol": 0.648, "LDA": 0.72, "one-shot HSE06": 0.638}, {"member": "tetragonal (P4₂/nmc), (112)", "note": "A film that we count as having left this phase is 0.04 J/m² lower in r²SCAN+rVV10.", "r²SCAN+rVV10": 0.898, "r²SCAN": 0.681, "PBEsol": 0.618, "LDA": 0.745, "one-shot HSE06": 0.575}], "agreement": {"margin": 0.02, "all methods": {"on_each_member's_sign": {"agree": 6, "disagree": 0}, "on_each_pair's_order": {"agree": 4, "disagree": 5, "too_close_to_tell": 6}}, "r²SCAN against r²SCAN+rVV10": {"on_each_member's_sign": {"agree": 6, "disagree": 0}, "on_each_pair's_order": {"agree": 8, "disagree": 0, "too_close_to_tell": 7}, "mean_difference": -0.193, "mean_absolute_difference_as_percent_of_the_mean_size": 20.9, "mean_absolute_difference_in_changes_between_members_as_percent_of_their_mean_size": 47.5}, "PBEsol against r²SCAN+rVV10": {"on_each_member's_sign": {"agree": 6, "disagree": 0}, "on_each_pair's_order": {"agree": 8, "disagree": 0, "too_close_to_tell": 7}, "mean_difference": -0.252, "mean_absolute_difference_as_percent_of_the_mean_size": 27.4, "mean_absolute_difference_in_changes_between_members_as_percent_of_their_mean_size": 60.6}, "LDA against r²SCAN+rVV10": {"on_each_member's_sign": {"agree": 6, "disagree": 0}, "on_each_pair's_order": {"agree": 5, "disagree": 3, "too_close_to_tell": 7}, "mean_difference": -0.172, "mean_absolute_difference_as_percent_of_the_mean_size": 18.7, "mean_absolute_difference_in_changes_between_members_as_percent_of_their_mean_size": 105.0}, "one-shot HSE06 against r²SCAN+rVV10": {"on_each_member's_sign": {"agree": 6, "disagree": 0}, "on_each_pair's_order": {"agree": 8, "disagree": 0, "too_close_to_tell": 7}, "mean_difference": -0.279, "mean_absolute_difference_as_percent_of_the_mean_size": 30.2, "mean_absolute_difference_in_changes_between_members_as_percent_of_their_mean_size": 82.2}}}, {"quantity": "the film's energy over the compound's usual crystal, against free H2O at 0 K, in meV per cation", "methods_and_checks": ["Single points, in VASP unless another code is named, on r²SCAN+rVV10 structures that the learned potential PET-MAD searched, at 0 K with static nuclei. One-shot HSE06 is HSE06's energy and levels on r²SCAN+rVV10's orbitals, without self-consistency. r²SCAN+rVV10's adsorption energies of water, with no vibrations, against 10 heats measured on oxides' powders: 39% off on average (our mark is 25%), and 10 are too large in size; the changes between them are 59% off (mark 50%), and 26 of 33 go the right way. This missed our marks. r²SCAN+rVV10's adsorption energies of water and ammonia, with no vibrations, against 6 from thermal desorption off single faces of TiO2 and MgO: 24% off on average (our mark is 25%), and 5 are too large in size; the changes between them are 40% off (mark 50%), and 6 of 6 go the right way. This met our marks. r²SCAN+rVV10's surface energies with water, against 7 measured on powders: 62% off on average (our mark is 25%), and 0 are too large in size; the changes between them are 92% off (mark 50%), and 13 of 17 go the right way. This missed our marks. A search with twice the effort, from another seed, found a lower form, by over 0.02 J/m², in 3 of 34 films with an ending or moved ions that keep their phase. The largest gain was 0.09 J/m², or 8% of their mean surface energy. The records give the forms so found, but a film with no such start may have missed as much."], "members": [{"member": "monoclinic (P2₁/c), (-101)", "note": "The bare film that its change counts from lies on another cut of the crystal, so that change includes rearranging the film from one cut to the other.", "r²SCAN+rVV10": 245.7, "r²SCAN": 190.6, "PBEsol": 180.3, "LDA": 210.0, "one-shot HSE06": 165.1}, {"member": "monoclinic (P2₁/c), (011)", "r²SCAN+rVV10": 262.5, "r²SCAN": 209.6, "PBEsol": 197.8, "LDA": 219.5, "one-shot HSE06": 185.3}, {"member": "monoclinic (P2₁/c), (110)", "r²SCAN+rVV10": 284.7, "r²SCAN": 233.3, "PBEsol": 205.5, "LDA": 216.0, "one-shot HSE06": 211.6}, {"member": "polar orthorhombic (Pca2₁), (011)", "note": "A film that we count as having left this phase is 0.10 J/m² lower in r²SCAN+rVV10. Its faces have over 11 μC/cm² of uncancelled charge. Any faces with which it leaves its phase are passed over, so its faces needn't be those that it has at other thicknesses. The bare film that its change counts from is only metastable, 0.35 J/m² over one that has left the phase, in r²SCAN+rVV10.", "r²SCAN+rVV10": 376.8, "r²SCAN": 333.6, "PBEsol": 312.5, "LDA": 324.6, "one-shot HSE06": 319.1}, {"member": "polar orthorhombic (Pca2₁), (101)", "note": "A film that we count as having left this phase is 0.08 J/m² lower in r²SCAN+rVV10. Its faces have over 11 μC/cm² of uncancelled charge. The bare film that its change counts from is only metastable, 0.21 J/m² over one that has left the phase, in r²SCAN+rVV10.", "r²SCAN+rVV10": 367.2, "r²SCAN": 322.7, "PBEsol": 304.7, "LDA": 319.1, "one-shot HSE06": 304.0}, {"member": "polar orthorhombic (Pca2₁), (110)", "r²SCAN+rVV10": 321.8, "r²SCAN": 282.6, "PBEsol": 265.6, "LDA": 272.6, "one-shot HSE06": 268.8}, {"member": "tetragonal (P4₂/nmc), (100)", "note": "A film that we count as having left this phase is 0.05 J/m² lower in r²SCAN+rVV10. The bare film that its change counts from is only metastable, 0.30 J/m² over one that has left the phase, in r²SCAN+rVV10.", "r²SCAN+rVV10": 355.8, "r²SCAN": 318.6, "PBEsol": 294.2, "LDA": 292.8, "one-shot HSE06": 310.0}, {"member": "tetragonal (P4₂/nmc), (112)", "note": "A film that we count as having left this phase is 0.04 J/m² lower in r²SCAN+rVV10.", "r²SCAN+rVV10": 351.9, "r²SCAN": 308.9, "PBEsol": 283.5, "LDA": 297.7, "one-shot HSE06": 290.4}], "agreement": {"margin": 3.0, "all methods": {"on_each_member's_sign": {"agree": 8, "disagree": 0}, "on_each_pair's_order": {"agree": 25, "disagree": 3}}, "r²SCAN against r²SCAN+rVV10": {"on_each_member's_sign": {"agree": 8, "disagree": 0}, "on_each_pair's_order": {"agree": 28, "disagree": 0}, "mean_difference": -45.8, "mean_absolute_difference_as_percent_of_the_mean_size": 14.3, "mean_absolute_difference_in_changes_between_members_as_percent_of_their_mean_size": 13.1}, "PBEsol against r²SCAN+rVV10": {"on_each_member's_sign": {"agree": 8, "disagree": 0}, "on_each_pair's_order": {"agree": 28, "disagree": 0}, "mean_difference": -65.3, "mean_absolute_difference_as_percent_of_the_mean_size": 20.4, "mean_absolute_difference_in_changes_between_members_as_percent_of_their_mean_size": 12.1}, "LDA against r²SCAN+rVV10": {"on_each_member's_sign": {"agree": 8, "disagree": 0}, "on_each_pair's_order": {"agree": 26, "disagree": 2}, "mean_difference": -51.8, "mean_absolute_difference_as_percent_of_the_mean_size": 16.1, "mean_absolute_difference_in_changes_between_members_as_percent_of_their_mean_size": 20.9}, "one-shot HSE06 against r²SCAN+rVV10": {"on_each_member's_sign": {"agree": 8, "disagree": 0}, "on_each_pair's_order": {"agree": 27, "disagree": 1}, "mean_difference": -64.0, "mean_absolute_difference_as_percent_of_the_mean_size": 20.0, "mean_absolute_difference_in_changes_between_members_as_percent_of_their_mean_size": 24.5}}}, {"quantity": "the film's gap, in eV", "methods_and_checks": ["Single points, in VASP unless another code is named, on r²SCAN+rVV10 structures that the learned potential PET-MAD searched, at 0 K with static nuclei. One-shot HSE06 is HSE06's energy and levels on r²SCAN+rVV10's orbitals, without self-consistency. The crystals' ionisation energies in HSE06, one-shot or self-consistent, against 9 from photoemission on oxides and GaN: 7% off on average (our mark is 10%), and 3 are too large in size; the changes between them are 71% off (mark 50%), and 24 of 27 go the right way. This missed our marks. A search with twice the effort, from another seed, found a lower form, by over 0.02 J/m², in 3 of 34 films with an ending or moved ions that keep their phase. The largest gain was 0.09 J/m², or 8% of their mean surface energy. The records give the forms so found, but a film with no such start may have missed as much. With hydrogen on the faces, the levels depend on which of several nearly tied arrangements is lowest. In 33 of our first 94 watered films with several forms, those within 0.1 eV of each other differed by over 0.5 eV in the vacuum's step, and by up to 1.9 eV, or 30% of an ionisation energy. One-shot gaps are wider than self-consistent ones by 10% in TiO2, 32% in CeO2, and within 5% of them in our other compounds that had both."], "members": [{"member": "monoclinic (P2₁/c), (-101)", "note": "The bare film that its change counts from lies on another cut of the crystal, so that change includes rearranging the film from one cut to the other.", "r²SCAN+rVV10": 4.34, "one-shot HSE06": 5.55}, {"member": "monoclinic (P2₁/c), (011)", "r²SCAN+rVV10": 4.38, "one-shot HSE06": 5.59}, {"member": "monoclinic (P2₁/c), (110)", "r²SCAN+rVV10": 4.3, "one-shot HSE06": 5.53}, {"member": "polar orthorhombic (Pca2₁), (011)", "note": "A film that we count as having left this phase is 0.10 J/m² lower in r²SCAN+rVV10. Its faces have over 11 μC/cm² of uncancelled charge. Any faces with which it leaves its phase are passed over, so its faces needn't be those that it has at other thicknesses. The bare film that its change counts from is only metastable, 0.35 J/m² over one that has left the phase, in r²SCAN+rVV10.", "r²SCAN+rVV10": 3.26, "one-shot HSE06": 4.5}, {"member": "polar orthorhombic (Pca2₁), (101)", "note": "A film that we count as having left this phase is 0.08 J/m² lower in r²SCAN+rVV10. Its faces have over 11 μC/cm² of uncancelled charge. The bare film that its change counts from is only metastable, 0.21 J/m² over one that has left the phase, in r²SCAN+rVV10.", "r²SCAN+rVV10": 3.35, "one-shot HSE06": 4.6}, {"member": "polar orthorhombic (Pca2₁), (110)", "r²SCAN+rVV10": 4.47, "one-shot HSE06": 5.72}, {"member": "tetragonal (P4₂/nmc), (100)", "note": "A film that we count as having left this phase is 0.05 J/m² lower in r²SCAN+rVV10. The bare film that its change counts from is only metastable, 0.30 J/m² over one that has left the phase, in r²SCAN+rVV10.", "r²SCAN+rVV10": 4.55, "one-shot HSE06": 5.82}, {"member": "tetragonal (P4₂/nmc), (112)", "note": "A film that we count as having left this phase is 0.04 J/m² lower in r²SCAN+rVV10.", "r²SCAN+rVV10": 4.42, "one-shot HSE06": 5.7}], "agreement": {"margin": 0.05, "one-shot HSE06 against r²SCAN+rVV10": {"on_each_member's_sign": {"agree": 8, "disagree": 0}, "on_each_pair's_order": {"agree": 24, "disagree": 0, "too_close_to_tell": 4}, "mean_difference": 1.24, "mean_absolute_difference_as_percent_of_the_mean_size": 30.1, "mean_absolute_difference_in_changes_between_members_as_percent_of_their_mean_size": 5.7}}}, {"quantity": "the crystal's ionisation energy through the film's faces, as their mean, in eV", "methods_and_checks": ["Single points, in VASP unless another code is named, on r²SCAN+rVV10 structures that the learned potential PET-MAD searched, at 0 K with static nuclei. One-shot HSE06 is HSE06's energy and levels on r²SCAN+rVV10's orbitals, without self-consistency. The crystals' ionisation energies in HSE06, one-shot or self-consistent, against 9 from photoemission on oxides and GaN: 7% off on average (our mark is 10%), and 3 are too large in size; the changes between them are 71% off (mark 50%), and 24 of 27 go the right way. This missed our marks. A search with twice the effort, from another seed, found a lower form, by over 0.02 J/m², in 3 of 34 films with an ending or moved ions that keep their phase. The largest gain was 0.09 J/m², or 8% of their mean surface energy. The records give the forms so found, but a film with no such start may have missed as much. With hydrogen on the faces, the levels depend on which of several nearly tied arrangements is lowest. In 33 of our first 94 watered films with several forms, those within 0.1 eV of each other differed by over 0.5 eV in the vacuum's step, and by up to 1.9 eV, or 30% of an ionisation energy. One-shot gaps are wider than self-consistent ones by 10% in TiO2, 32% in CeO2, and within 5% of them in our other compounds that had both."], "members": [{"member": "monoclinic (P2₁/c), (-101)", "note": "The bare film that its change counts from lies on another cut of the crystal, so that change includes rearranging the film from one cut to the other.", "r²SCAN+rVV10": 6.98, "one-shot HSE06": 7.72}, {"member": "monoclinic (P2₁/c), (011)", "r²SCAN+rVV10": 6.17, "one-shot HSE06": 6.91}, {"member": "monoclinic (P2₁/c), (110)", "r²SCAN+rVV10": 6.89, "one-shot HSE06": 7.62}, {"member": "polar orthorhombic (Pca2₁), (011)", "note": "A film that we count as having left this phase is 0.10 J/m² lower in r²SCAN+rVV10. Its faces have over 11 μC/cm² of uncancelled charge. Any faces with which it leaves its phase are passed over, so its faces needn't be those that it has at other thicknesses. The bare film that its change counts from is only metastable, 0.35 J/m² over one that has left the phase, in r²SCAN+rVV10."}, {"member": "polar orthorhombic (Pca2₁), (101)", "note": "A film that we count as having left this phase is 0.08 J/m² lower in r²SCAN+rVV10. Its faces have over 11 μC/cm² of uncancelled charge. The bare film that its change counts from is only metastable, 0.21 J/m² over one that has left the phase, in r²SCAN+rVV10."}, {"member": "polar orthorhombic (Pca2₁), (110)", "r²SCAN+rVV10": 6.43, "one-shot HSE06": 7.18}, {"member": "tetragonal (P4₂/nmc), (100)", "note": "A film that we count as having left this phase is 0.05 J/m² lower in r²SCAN+rVV10. The bare film that its change counts from is only metastable, 0.30 J/m² over one that has left the phase, in r²SCAN+rVV10.", "r²SCAN+rVV10": 6.79, "one-shot HSE06": 7.49}, {"member": "tetragonal (P4₂/nmc), (112)", "note": "A film that we count as having left this phase is 0.04 J/m² lower in r²SCAN+rVV10.", "r²SCAN+rVV10": 7.89, "one-shot HSE06": 8.6}], "agreement": {"margin": 0.05, "one-shot HSE06 against r²SCAN+rVV10": {"on_each_member's_sign": {"agree": 6, "disagree": 0}, "on_each_pair's_order": {"agree": 15, "disagree": 0}, "mean_difference": 0.728, "mean_absolute_difference_as_percent_of_the_mean_size": 10.6, "mean_absolute_difference_in_changes_between_members_as_percent_of_their_mean_size": 3.4}}}, {"quantity": "the energy of the change from the bare film, against free H2O at 0 K, in eV for each (H2O taken up)", "methods_and_checks": ["Single points, in VASP unless another code is named, on r²SCAN+rVV10 structures that the learned potential PET-MAD searched, at 0 K with static nuclei. One-shot HSE06 is HSE06's energy and levels on r²SCAN+rVV10's orbitals, without self-consistency. r²SCAN+rVV10's adsorption energies of water, with no vibrations, against 10 heats measured on oxides' powders: 39% off on average (our mark is 25%), and 10 are too large in size; the changes between them are 59% off (mark 50%), and 26 of 33 go the right way. This missed our marks. r²SCAN+rVV10's adsorption energies of water and ammonia, with no vibrations, against 6 from thermal desorption off single faces of TiO2 and MgO: 24% off on average (our mark is 25%), and 5 are too large in size; the changes between them are 40% off (mark 50%), and 6 of 6 go the right way. This met our marks. r²SCAN+rVV10's surface energies with water, against 7 measured on powders: 62% off on average (our mark is 25%), and 0 are too large in size; the changes between them are 92% off (mark 50%), and 13 of 17 go the right way. This missed our marks. A search with twice the effort, from another seed, found a lower form, by over 0.02 J/m², in 3 of 34 films with an ending or moved ions that keep their phase. The largest gain was 0.09 J/m², or 8% of their mean surface energy. The records give the forms so found, but a film with no such start may have missed as much."], "members": [{"member": "monoclinic (P2₁/c), (-101)", "note": "The bare film that its change counts from lies on another cut of the crystal, so that change includes rearranging the film from one cut to the other.", "r²SCAN+rVV10": -1.81, "r²SCAN": -1.816, "PBEsol": -1.625, "LDA": -1.771, "one-shot HSE06": -1.772}, {"member": "monoclinic (P2₁/c), (011)", "r²SCAN+rVV10": -2.331, "r²SCAN": -2.233, "PBEsol": -2.075, "LDA": -2.367, "one-shot HSE06": -2.147}, {"member": "monoclinic (P2₁/c), (110)", "r²SCAN+rVV10": -2.027, "r²SCAN": -1.893, "PBEsol": -1.815, "LDA": -2.182, "one-shot HSE06": -1.749}, {"member": "polar orthorhombic (Pca2₁), (011)", "note": "A film that we count as having left this phase is 0.10 J/m² lower in r²SCAN+rVV10. Its faces have over 11 μC/cm² of uncancelled charge. Any faces with which it leaves its phase are passed over, so its faces needn't be those that it has at other thicknesses. The bare film that its change counts from is only metastable, 0.35 J/m² over one that has left the phase, in r²SCAN+rVV10.", "r²SCAN+rVV10": -2.055, "r²SCAN": -1.926, "PBEsol": -1.807, "LDA": -2.143, "one-shot HSE06": -1.802}, {"member": "polar orthorhombic (Pca2₁), (101)", "note": "A film that we count as having left this phase is 0.08 J/m² lower in r²SCAN+rVV10. Its faces have over 11 μC/cm² of uncancelled charge. The bare film that its change counts from is only metastable, 0.21 J/m² over one that has left the phase, in r²SCAN+rVV10.", "r²SCAN+rVV10": -2.442, "r²SCAN": -2.337, "PBEsol": -2.212, "LDA": -2.516, "one-shot HSE06": -2.239}, {"member": "polar orthorhombic (Pca2₁), (110)", "r²SCAN+rVV10": -2.25, "r²SCAN": -2.139, "PBEsol": -1.977, "LDA": -2.27, "one-shot HSE06": -2.042}, {"member": "tetragonal (P4₂/nmc), (100)", "note": "A film that we count as having left this phase is 0.05 J/m² lower in r²SCAN+rVV10. The bare film that its change counts from is only metastable, 0.30 J/m² over one that has left the phase, in r²SCAN+rVV10.", "r²SCAN+rVV10": -2.311, "r²SCAN": -2.171, "PBEsol": -2.087, "LDA": -2.574, "one-shot HSE06": -2.098}], "agreement": {"margin": 0.03, "all methods": {"on_each_member's_sign": {"agree": 7, "disagree": 0}, "on_each_pair's_order": {"agree": 16, "disagree": 3, "too_close_to_tell": 2}}, "r²SCAN against r²SCAN+rVV10": {"on_each_member's_sign": {"agree": 7, "disagree": 0}, "on_each_pair's_order": {"agree": 19, "disagree": 0, "too_close_to_tell": 2}, "mean_difference": 0.102, "mean_absolute_difference_as_percent_of_the_mean_size": 4.7, "mean_absolute_difference_in_changes_between_members_as_percent_of_their_mean_size": 19.3}, "PBEsol against r²SCAN+rVV10": {"on_each_member's_sign": {"agree": 7, "disagree": 0}, "on_each_pair's_order": {"agree": 19, "disagree": 0, "too_close_to_tell": 2}, "mean_difference": 0.233, "mean_absolute_difference_as_percent_of_the_mean_size": 10.7, "mean_absolute_difference_in_changes_between_members_as_percent_of_their_mean_size": 13.6}, "LDA against r²SCAN+rVV10": {"on_each_member's_sign": {"agree": 7, "disagree": 0}, "on_each_pair's_order": {"agree": 18, "disagree": 1, "too_close_to_tell": 2}, "mean_difference": -0.0853, "mean_absolute_difference_as_percent_of_the_mean_size": 4.4, "mean_absolute_difference_in_changes_between_members_as_percent_of_their_mean_size": 44.5}, "one-shot HSE06 against r²SCAN+rVV10": {"on_each_member's_sign": {"agree": 7, "disagree": 0}, "on_each_pair's_order": {"agree": 17, "disagree": 0, "too_close_to_tell": 4}, "mean_difference": 0.197, "mean_absolute_difference_as_percent_of_the_mean_size": 9.0, "mean_absolute_difference_in_changes_between_members_as_percent_of_their_mean_size": 31.4}}}, {"quantity": "the mean surface stress, in N/m", "methods_and_checks": ["Single points, in VASP unless another code is named, on r²SCAN+rVV10 structures that the learned potential PET-MAD searched, at 0 K with static nuclei. One-shot HSE06 is HSE06's energy and levels on r²SCAN+rVV10's orbitals, without self-consistency. It hasn't been checked against measurements. A search with twice the effort, from another seed, found a lower form, by over 0.02 J/m², in 3 of 34 films with an ending or moved ions that keep their phase. The largest gain was 0.09 J/m², or 8% of their mean surface energy. The records give the forms so found, but a film with no such start may have missed as much."], "members": [{"member": "monoclinic (P2₁/c), (-101)", "note": "The bare film that its change counts from lies on another cut of the crystal, so that change includes rearranging the film from one cut to the other.", "r²SCAN+rVV10": 1.33}, {"member": "monoclinic (P2₁/c), (011)", "r²SCAN+rVV10": -0.03}, {"member": "monoclinic (P2₁/c), (110)", "r²SCAN+rVV10": -0.79}, {"member": "polar orthorhombic (Pca2₁), (011)", "note": "A film that we count as having left this phase is 0.10 J/m² lower in r²SCAN+rVV10. Its faces have over 11 μC/cm² of uncancelled charge. Any faces with which it leaves its phase are passed over, so its faces needn't be those that it has at other thicknesses. The bare film that its change counts from is only metastable, 0.35 J/m² over one that has left the phase, in r²SCAN+rVV10."}, {"member": "polar orthorhombic (Pca2₁), (101)", "note": "A film that we count as having left this phase is 0.08 J/m² lower in r²SCAN+rVV10. Its faces have over 11 μC/cm² of uncancelled charge. The bare film that its change counts from is only metastable, 0.21 J/m² over one that has left the phase, in r²SCAN+rVV10."}, {"member": "polar orthorhombic (Pca2₁), (110)", "r²SCAN+rVV10": -0.43}, {"member": "tetragonal (P4₂/nmc), (100)", "note": "A film that we count as having left this phase is 0.05 J/m² lower in r²SCAN+rVV10. The bare film that its change counts from is only metastable, 0.30 J/m² over one that has left the phase, in r²SCAN+rVV10.", "r²SCAN+rVV10": 0.15}, {"member": "tetragonal (P4₂/nmc), (112)", "note": "A film that we count as having left this phase is 0.04 J/m² lower in r²SCAN+rVV10.", "r²SCAN+rVV10": 0.42}]}, {"quantity": "the vacuum's level beside the polarisation's negative face, over that beside its positive one, in eV", "methods_and_checks": ["Single points, in VASP unless another code is named, on r²SCAN+rVV10 structures that the learned potential PET-MAD searched, at 0 K with static nuclei. One-shot HSE06 is HSE06's energy and levels on r²SCAN+rVV10's orbitals, without self-consistency. It hasn't been checked against measurements. A search with twice the effort, from another seed, found a lower form, by over 0.02 J/m², in 3 of 34 films with an ending or moved ions that keep their phase. The largest gain was 0.09 J/m², or 8% of their mean surface energy. The records give the forms so found, but a film with no such start may have missed as much. With hydrogen on the faces, the levels depend on which of several nearly tied arrangements is lowest. In 33 of our first 94 watered films with several forms, those within 0.1 eV of each other differed by over 0.5 eV in the vacuum's step, and by up to 1.9 eV, or 30% of an ionisation energy."], "members": [{"member": "polar orthorhombic (Pca2₁), (011)", "note": "A film that we count as having left this phase is 0.10 J/m² lower in r²SCAN+rVV10. Its faces have over 11 μC/cm² of uncancelled charge. Any faces with which it leaves its phase are passed over, so its faces needn't be those that it has at other thicknesses. The bare film that its change counts from is only metastable, 0.35 J/m² over one that has left the phase, in r²SCAN+rVV10.", "r²SCAN+rVV10": 2.01, "r²SCAN": 2.01, "PBEsol": 1.83, "LDA": 1.84}, {"member": "polar orthorhombic (Pca2₁), (101)", "note": "A film that we count as having left this phase is 0.08 J/m² lower in r²SCAN+rVV10. Its faces have over 11 μC/cm² of uncancelled charge. The bare film that its change counts from is only metastable, 0.21 J/m² over one that has left the phase, in r²SCAN+rVV10.", "r²SCAN+rVV10": 1.9, "r²SCAN": 1.91, "PBEsol": 1.71, "LDA": 1.69}], "agreement": {"margin": 0.05, "all methods": {"on_each_member's_sign": {"agree": 2, "disagree": 0}, "on_each_pair's_order": {"agree": 1, "disagree": 0}}, "r²SCAN against r²SCAN+rVV10": {"on_each_member's_sign": {"agree": 2, "disagree": 0}, "on_each_pair's_order": {"agree": 1, "disagree": 0}, "mean_difference": 0.005, "mean_absolute_difference_as_percent_of_the_mean_size": 0.3, "mean_absolute_difference_in_changes_between_members_as_percent_of_their_mean_size": 9.1}, "PBEsol against r²SCAN+rVV10": {"on_each_member's_sign": {"agree": 2, "disagree": 0}, "on_each_pair's_order": {"agree": 1, "disagree": 0}, "mean_difference": -0.185, "mean_absolute_difference_as_percent_of_the_mean_size": 9.5, "mean_absolute_difference_in_changes_between_members_as_percent_of_their_mean_size": 9.1}, "LDA against r²SCAN+rVV10": {"on_each_member's_sign": {"agree": 2, "disagree": 0}, "on_each_pair's_order": {"agree": 1, "disagree": 0}, "mean_difference": -0.19, "mean_absolute_difference_as_percent_of_the_mean_size": 9.7, "mean_absolute_difference_in_changes_between_members_as_percent_of_their_mean_size": 36.4}}}, {"quantity": "the polar shift in the film's middle, as a percentage of the crystal's", "methods_and_checks": ["Single points, in VASP unless another code is named, on r²SCAN+rVV10 structures that the learned potential PET-MAD searched, at 0 K with static nuclei. One-shot HSE06 is HSE06's energy and levels on r²SCAN+rVV10's orbitals, without self-consistency. It hasn't been checked against measurements. A search with twice the effort, from another seed, found a lower form, by over 0.02 J/m², in 3 of 34 films with an ending or moved ions that keep their phase. The largest gain was 0.09 J/m², or 8% of their mean surface energy. The records give the forms so found, but a film with no such start may have missed as much. With hydrogen on the faces, the levels depend on which of several nearly tied arrangements is lowest. In 33 of our first 94 watered films with several forms, those within 0.1 eV of each other differed by over 0.5 eV in the vacuum's step, and by up to 1.9 eV, or 30% of an ionisation energy."], "members": [{"member": "polar orthorhombic (Pca2₁), (011)", "note": "A film that we count as having left this phase is 0.10 J/m² lower in r²SCAN+rVV10. Its faces have over 11 μC/cm² of uncancelled charge. Any faces with which it leaves its phase are passed over, so its faces needn't be those that it has at other thicknesses. The bare film that its change counts from is only metastable, 0.35 J/m² over one that has left the phase, in r²SCAN+rVV10.", "r²SCAN+rVV10": 61.0}, {"member": "polar orthorhombic (Pca2₁), (101)", "note": "A film that we count as having left this phase is 0.08 J/m² lower in r²SCAN+rVV10. Its faces have over 11 μC/cm² of uncancelled charge. The bare film that its change counts from is only metastable, 0.21 J/m² over one that has left the phase, in r²SCAN+rVV10.", "r²SCAN+rVV10": 49.0}, {"member": "polar orthorhombic (Pca2₁), (110)", "r²SCAN+rVV10": 95.0}]}]}